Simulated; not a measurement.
{"formula": "TiWCo6", "space_group": "Cmmm", "property": "electric field gradients and quadrupole couplings", "method": {"name": "r²SCAN", "program": "dft", "known_error": "In our tests on 74 crystals, none a known magnet or with a U, 83 quadrupole couplings lay typically 10% from the measured ones, but small ones can be far off, and in four salts with nearly degenerate d orbitals Fe's Mössbauer splittings were mostly 1.6 to 3 times too large."}, "notes": ["The gradients are for atoms at rest. Vzz is the tensor's principal value of largest size. A coupling is the size of eQVzz/h, for the isotope's tabulated quadrupole moment Q (Stone, IAEA, INDC(NDS)-0833, 2021). A site's number counts its element's sites in the structure's order.", "Spin–orbit coupling is left out, which can move the gradients at and beside W. In our tests it moved some heavy elements' by next to nothing, and Bi's in Bi₂Se₃ by over half.", "We haven't compared a gradient at W1 and W2 with measurement, so the known error doesn't cover it.", "The gradients are those of the magnetic state, whose order, uneven filling of the orbitals or slight distortion can give a site a gradient or an asymmetry that the structure's symmetry forbids. Where it makes a site's atoms differ, the largest is given. An NQR line leaves out the hyperfine field of that order, which would split it.", "The remaining notes are on the crystal's structure and ground state.", "r²SCAN puts the magnetic metals Cr, Fe and Co too low in energy beside many of their compounds, so one that has been made can seem unstable, most of all where that element is among its competing phases.", "r²SCAN can give a metal moments that are too large, or that the real one lacks, and can choose the wrong order."], "caution": "Some of these results are doubtful; see the notes after them.", "structure": {"cell": {"a": 7.156, "b": 10.086, "c": 10.09}, "sites": [["Ti", "4i", 0, 0.2542, 0], ["Ti", "4k", 0, 0, 0.2534], ["W", "4j", 0, 0.2495, 0.5], ["W", "4l", 0, 0.5, 0.2487], ["Co", "2a", 0, 0, 0], ["Co", "2b", 0.5, 0, 0], ["Co", "2c", 0.5, 0, 0.5], ["Co", "2d", 0, 0, 0.5], ["Co", "8n", 0, 0.2507, 0.2513], ["Co", "16r", 0.2515, 0.3758, 0.1251], ["Co", "16r", 0.248, 0.3744, 0.3759]], "relaxed_in": "r²SCAN", "starting_structure": "a calculated one from the Alexandria database"}, "values": {"sites": {"Ti1": {"Vzz_1e21_V_per_m2": 0.31, "asymmetry": 0.69, "isotope": "49Ti", "quadrupole_coupling_size_MHz": 1.85, "highest_NQR_line_MHz": 0.377}, "Ti2": {"Vzz_1e21_V_per_m2": -0.12, "asymmetry": 0.78, "isotope": "49Ti", "quadrupole_coupling_size_MHz": 0.724, "highest_NQR_line_MHz": 0.145}, "W1": {"Vzz_1e21_V_per_m2": 1.0, "asymmetry": 0.82}, "W2": {"Vzz_1e21_V_per_m2": -1.15, "asymmetry": 0.51}, "Co1": {"Vzz_1e21_V_per_m2": 3.91, "asymmetry": 0.05, "Vzz_axis": "along a", "isotope": "59Co", "quadrupole_coupling_size_MHz": 39.7, "highest_NQR_line_MHz": 8.51}, "Co2": {"Vzz_1e21_V_per_m2": -3.76, "asymmetry": 0.11, "Vzz_axis": "along a", "isotope": "59Co", "quadrupole_coupling_size_MHz": 38.2, "highest_NQR_line_MHz": 8.17}, "Co3": {"Vzz_1e21_V_per_m2": 0.54, "asymmetry": 0.6, "Vzz_axis": "along c (towards a neighbouring W)", "isotope": "59Co", "quadrupole_coupling_size_MHz": 5.51, "highest_NQR_line_MHz": 1.14}, "Co4": {"Vzz_1e21_V_per_m2": -0.76, "asymmetry": 0.99, "isotope": "59Co", "quadrupole_coupling_size_MHz": 7.69, "highest_NQR_line_MHz": 1.47}, "Co5": {"Vzz_1e21_V_per_m2": -2.42, "asymmetry": 0.3, "Vzz_axis": "along a", "isotope": "59Co", "quadrupole_coupling_size_MHz": 24.6, "highest_NQR_line_MHz": 5.23}, "Co6": {"Vzz_1e21_V_per_m2": -1.45, "asymmetry": 0.67, "Vzz_axis": "at 40° to its shortest bond (to Co)", "isotope": "59Co", "quadrupole_coupling_size_MHz": 14.7, "highest_NQR_line_MHz": 3.01}, "Co7": {"Vzz_1e21_V_per_m2": -1.5, "asymmetry": 0.2, "Vzz_axis": "at 37° to its shortest bond (to Co)", "isotope": "59Co", "quadrupole_coupling_size_MHz": 15.2, "highest_NQR_line_MHz": 3.24}}}, "ground_state": {"method": "r²SCAN", "program": "dft", "energy_above_hull_meV_per_atom": 90, "magnetic_order": "ferrimagnetic"}, "notes_on_the_results": {"notes": ["At Co3, a coarser mesh of k-points changes the gradient by 8%.", "By Löwdin's projections, Co1's d orbitals hold 7.78 electrons, and dxy + dx²−y² − (dxz + dyz)/2 − dz² is +0.23, with z along the axis of Vzz; Co2's d orbitals hold 7.91 electrons, and dxy + dx²−y² − (dxz + dyz)/2 − dz² is −0.09, with z along the axis of Vzz; Co5's d orbitals hold 7.87 electrons, and dxy + dx²−y² − (dxz + dyz)/2 − dz² is −0.05, with z along the axis of Vzz. These counts move charge from anions to cations, so they compare only between sites with like neighbours, and to about 0.03 electron. A positive imbalance makes Vzz more positive, but uneven p orbitals, which aren't counted, often outweigh it.", "At Ti1, Ti2, W1 and W2, a coarser mesh of k-points may change the gradient by up to a quarter, or by 0.04 × 10²¹ V/m² where it is small.", "Where the asymmetry is near 1, Vzz's sign and axis say little."]}, "run_times": {"this_property": ["r²SCAN single point with electric field gradients, 2 runs (32 atoms, spin-polarised): 3.1 min (144 k-points) and 8.7 min (288 k-points) on 16 vCPUs (Intel Xeon).", "r²SCAN single point (32 atoms, 256 k-points, spin-polarised): 11 min on 16 vCPUs (Intel Xeon).", "Together these used 6.1 vCPU-hours."]}}